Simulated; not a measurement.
{"formula": "MgSeO4", "space_group": "Pnma", "property": "Seebeck coefficient against doping and temperature", "of": {"carriers": "holes"}, "method": {"name": "Boltzmann equation at a constant relaxation time, on r²SCAN's bands with spin–orbit coupling", "program": "The DFT code and BoltzTraP2 26.3.1", "known_error": "In our only tests with gaps over 1 eV in r²SCAN, on three oxides and TiCoSb, whose gaps reach 2.2 eV, it fell short of all 14 measured coefficients, typically by a third. Our checks add no k-points between the lines that a note describes, so a value can occasionally be off by several times what they show, above all where many bands cross near an edge, as in a supercell."}, "notes": ["Each mass is that of one parabolic band with as many holes and the same conductivity or Seebeck coefficient.", "The values without an axis are for grains of all orientations side by side.", "While one sign of carrier conducts, the coefficient depends on how the relaxation time changes with energy, and not on its length. The second set of values has scattering in proportion to the density of states, which in doped crystals missed measurements by more, nearly always falling short, and sometimes had the wrong sign.", "Doping only moves the Fermi level in the static crystal's bands, which is crude at 10²¹ per cm³. Phonon drag and polarons are left out, and whether the crystal can be so doped or so heated isn't calculated.", "The remaining notes are on the crystal's structure and ground state.", "The gap in r²SCAN is typically 20 to 30% too narrow, by our tests."], "caution": "Some of these results are doubtful; see the notes after them.", "values": {"net_doping_per_cm3": [1e+18, 1e+19, 1e+20, 1e+21], "seebeck_coefficient_microvolt_per_K": {"300 K": [681, 483, 288, 117], "600 K": [768, 570, 372, 182], "900 K": [818, 619, 421, 227]}, "seebeck_coefficient_with_scattering_by_density_of_states_microvolt_per_K": {"300 K": [624, 426, 232, 67], "600 K": [710, 512, 315, 125], "900 K": [762, 564, 366, 170]}, "seebeck_coefficient_by_axis_microvolt_per_K": {"a": {"300 K": [687, 489, 294, 124], "600 K": [772, 573, 376, 184], "900 K": [816, 618, 420, 224]}, "b": {"300 K": [651, 452, 256, 74], "600 K": [762, 564, 367, 194], "900 K": [849, 651, 454, 268]}, "c": {"300 K": [684, 486, 291, 118], "600 K": [766, 568, 370, 178], "900 K": [811, 613, 414, 219]}}, "conductivity_over_relaxation_time_1e18_per_ohm_m_s": {"300 K": [0.01, 0.1, 1.0, 8.9], "600 K": [0.0076, 0.076, 0.75, 6.7], "900 K": [0.0053, 0.053, 0.52, 4.8]}, "conductivity_over_relaxation_time_by_axis_1e18_per_ohm_m_s": {"a": {"300 K": [0.015, 0.15, 1.4, 13], "600 K": [0.011, 0.11, 1.1, 10], "900 K": [0.0078, 0.078, 0.78, 7.1]}, "b": {"300 K": [0.0038, 0.037, 0.36, 2.4], "600 K": [0.0022, 0.022, 0.22, 1.8], "900 K": [0.0016, 0.016, 0.16, 1.5]}, "c": {"300 K": [0.013, 0.13, 1.2, 11], "600 K": [0.0093, 0.093, 0.92, 8.2], "900 K": [0.0063, 0.063, 0.63, 5.7]}}, "fermi_level_below_the_valence_band_top_eV": {"300 K": [-0.14, -0.08, -0.02, 0.07], "600 K": [-0.35, -0.23, -0.11, 0.03], "900 K": [-0.58, -0.4, -0.22, -0.04]}, "conductivity_mass_in_electron_masses": {"300 K": [2.7, 2.7, 2.8, 3.2], "600 K": [3.7, 3.7, 3.8, 4.2], "900 K": [5.3, 5.4, 5.4, 5.9]}, "seebeck_mass_in_electron_masses": {"300 K": [4.3, 4.3, 4.3, 4.3], "600 K": [4.2, 4.2, 4.2, 4.1], "900 K": [4.1, 4.1, 4.1, 4.0]}, "highest_power_factor_over_relaxation_time_1e10_W_per_m_K2_s": {"300 K": 13, "600 K": 22, "900 K": 25}, "doping_at_that_power_factor_per_cm3": {"300 K": 6e+20, "600 K": 1e+21, "900 K": 1e+21}, "seebeck_coefficient_at_that_power_factor_microvolt_per_K": {"300 K": 149, "600 K": 182, "900 K": 227}, "gap_of_these_bands_eV": 4.31}, "structure": {"cell": {"a": 9.035, "b": 6.712, "c": 4.918}, "sites": [["Mg", "4a", 0, 0, 0], ["Se", "4c", 0.1808, 0.25, 0.4756], ["O", "4c", 0.1219, 0.25, 0.7941], ["O", "4c", 0.3644, 0.25, 0.4444], ["O", "8d", 0.1247, 0.0467, 0.3281]], "relaxed_in": "r²SCAN", "starting_structure": "a calculated one from the Materials Project"}, "ground_state": {"method": "r²SCAN", "program": "dft", "energy_above_hull_meV_per_atom": 0, "magnetic_order": "none"}, "notes_on_the_results": {"notes": ["The bands have a gap of 4.31 eV, against a gap of 4.31 eV without spin–orbit coupling.", "Within 0.3 eV of their top, the valence bands have maxima at the zone-boundary point k = (0, 0.5, 0) (one valley, shared by 2 bands), at a point near k = (0, 0, 0.17) (2 valleys, 0.18 eV lower), at the zone-boundary point k = (0.5, 0.5, 0) (one valley, 0.26 eV lower) and at the zone-boundary point k = (0.5, 0.5, 0.5) (one valley, shared by 2 bands, 0.29 eV lower). Here k is in the reciprocal axes of the conventional cell. Valleys with a barrier of under 15 meV between them count as one. Where two bands cross, the interpolation can make the crossing look like a valley.", "The sums count the calculated bands' states within 1.2 eV of the band edges, with BoltzTraP2's limit on the Fermi function's argument (fd._FD_XMAX) set to 60. For the second set, our script finds the mean squared velocity at each energy in bins of 0.005 meV, on up to eight randomly shifted k-meshes.", "BoltzTraP2 interpolated the bands from 316 k-points that symmetry leaves distinct, and misses further points near the edges by about 1 meV. The crystal's lattice planes lie up to 9.0 Å apart, so each k-point near a band edge was put on a line of 12 across the zone, at right angles to those planes. As a check, the sums were repeated with lines of half as many, and with a Fourier series that is smoother from one line to the next, each time with other random shifts. That changes the given tables of Seebeck coefficients and conductivities by 4% or less, with a coefficient's size taken as at least 86 μV/K and at most 500.", "The highest power factor is sought among the dopings of 10¹⁷ to 10²¹ per cm³ that give the coefficient the carriers' own sign, and leave the Fermi level within 0.5 eV of the gap. At 600 and 900 K it is still rising at one of those limits."]}, "run_times": {"this_property": ["r²SCAN+SOC single point with band energies, 3 runs (24 atoms, 36 k-points): from 23 s (bands at 30 k-points) to 42 s (bands at 79 k-points) on 16 vCPUs (AMD EPYC), summing to 88 s.", "r²SCAN+SOC single point with band energies, 2 runs (24 atoms, 36 k-points, bands at 106 k-points): 39 to 57 s each on 16 vCPUs (Intel Xeon).", "BoltzTraP2, band interpolation and Boltzmann transport, 3 runs (24 atoms, 16 bands): from 20 s (316 irreducible k-points) to 22 s (211 irreducible k-points) on 4 vCPUs (AMD EPYC), summing to 62 s.", "BoltzTraP2, band interpolation and search for valleys (24 atoms, 16 bands, 110 irreducible k-points): 3 s on 4 vCPUs (AMD EPYC).", "Together these used 53 vCPU-minutes."]}}